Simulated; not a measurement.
{"formula": "AgCr2Te4", "space_group": "Fd-3m", "property": "vacancy", "of": {"defect": "Ag vacancy", "charge": 0}, "method": {"name": "r²SCAN+rVV10 supercell, relaxed in a fixed cell", "program": "dft", "known_error": "In 25 pure metals the vacancy's energy was 0.3 eV from the measured one on average and up to 1.1 eV off; no alloy or metallic compound was checked, and of magnetic compounds only two oxides, whose O vacancies were 0.3 and 0.9 eV too high."}, "notes": ["It is in a ferromagnetic supercell of 56 atoms that repeats every 11.4 Å.", "In the compound the chemical potential of Ag is at most its element's, and wherever it is lower, the vacancy costs less by as much.", "The values leave out spin–orbit coupling.", "The remaining notes are on the crystal's structure and ground state.", "r²SCAN+rVV10 can give a metal moments that are too large, or that the real one lacks, and can choose the wrong order."], "values": {"formation_energy_with_its_atom_put_in_its_element_eV": 0.68, "the_same_with_no_atom_moved_eV": 0.79, "element_as": "fcc Ag (space group Fm-3m)", "change_of_net_moment_muB": -0.4}, "structure": {"origin_choice": 2, "cell": {"a": 11.422}, "sites": [["Ag", "8a", 0.125, 0.125, 0.125], ["Cr", "16d", 0.5, 0.5, 0.5], ["Te", "32e", 0.2618, 0.2618, 0.2618]], "relaxed_in": "r²SCAN+rVV10", "starting_structure": "a measured one from the Crystallography Open Database"}, "ground_state": {"method": "r²SCAN+rVV10", "program": "dft", "energy_above_hull_meV_per_atom": 0, "magnetic_order": "ferromagnetic"}, "notes_on_the_results": {"notes": ["Relaxing moves the nearest atoms: 4 Te by 0.12 Å inwards.", "A learned potential (PET-OMat) gave DFT its first guess, and found no other low minimum by pushing the atoms around this vacancy.", "The remaining notes are on the crystal's structure and ground state.", "Spin–orbit coupling takes the ground state's density of states at the Fermi level from 0.37 to 0.29 per eV per atom."]}, "run_times": {"this_property": ["The learned potential PET-OMat, relaxations of a supercell with a vacancy (55 atoms, 1 defect position): 26 s on 16 vCPUs (AMD EPYC).", "r²SCAN+rVV10 relaxation in a fixed cell, 2 runs (3×3×3 k-mesh, spin-polarised, 4 steps): 53 s (56 atoms) and 78 s (55 atoms) on 16 vCPUs (AMD EPYC).", "r²SCAN+rVV10 single point, 3 runs (spin-polarised): from 15 s (14 atoms, 500 k-points) to 1.9 min (55 atoms, 5×5×5 k-mesh) on 16 vCPUs (AMD EPYC), summing to 3.4 min.", "r²SCAN+rVV10 single point (14 atoms, 108 k-points, spin-polarised): 23 s on 4 vCPUs (AMD EPYC).", "Together these used 97 vCPU-minutes.", "Its runs, timed or not, include those on the perfect crystal, but not any shared ones behind its element's energy."]}}